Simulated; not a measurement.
{"property": "binding of a point defect to a dislocation", "host": "Si", "host_structure": "diamond-cubic", "dislocation": "90° Shockley partial", "burgers_vector": "1/6⟨112⟩, 2.22 Å long", "line": "⟨110⟩", "glide_plane": "{111}", "form": "glide set, with the single-period reconstruction, which in r²SCAN lies 0.06 eV/Å above the lowest form found", "defect": "interstitial N", "series": ["Interstitials at the 90° Shockley partial (single period) in Si, by defect", "Interstitial N at the dislocations of Si, by dislocation", "Interstitial N at the 90° Shockley partial (single period) in diamond-cubic elements, by host"], "definition": "The defect's energy in the perfect crystal less that at its best place found at the core, each over the same cell without it, so that a positive value means attraction. The defect is defined by the atoms added and removed, and may take any shape. The main value has the Fermi level at the middle of each method's own gap, and on each side the charge that HSE06 makes stable there, among those found. The cores' own bands keep their filling.", "cell": "A periodic cell of 576 atoms, 15.4 Å long along the line, has two straight dislocations of opposite sign, joined by a ribbon of intrinsic stacking fault. Each lies 19 Å from the nearest other, and the cell was strained to cancel its mean stress, except along the line. One dislocation takes the defect.", "method": "Plane-wave PAW DFT in our DFT code, at 0 K, with no vibrations or spin–orbit coupling. Every run has a cutoff of 330 eV (the middle of its fade, and below the program's default for many elements) and Gaussian smearing of 0.01 eV. r²SCAN relaxed the structures, at its own lattice. The values in HSE06 and a dielectric-dependent r²SCAN hybrid (8.5% exact exchange, which is 1/ε∞ in r²SCAN) are single points on those. Each supercell's energy follows our DFT code's search for lower electronic states, magnetic ones included. The reference is a perfect supercell of 576 atoms with the same length along the line. Forces are under 0.02 eV/Å, at the k-point (¼, ¼, ¼). Charged cells have Kumagai and Oba's correction, with r²SCAN's static permittivity (a mean of 11.7), and the two cells are aligned by the potential at the atoms farthest from the cores. A charge counts only where our own test finds its carriers bound to the defect, and not spread through the cell or along a core. A carrier that only a hybrid's own relaxation would trap is missed.", "search": "At the core the learned potential PET-MAD made 96 relaxations, from unlike hollows and other places and from random leaps. At each charge of the main search another learned potential relaxed 76 starts. In 136 more in all, the interstitial had changed places with a near atom. DFT relaxed 10 structures: the lowest of those, and at other charges its own lowest. The perfect crystal was searched likewise, with 8 in DFT.", "known_errors": "This kind of calculation missed its small check against measurements. In Si, r²SCAN binds neutral O 44% and neutral B 90% more strongly than measured, and neutral Au 53% more weakly, though measurements average over sites. A weaker check of sites, mostly against images of nitride alloys, passed with 9 of 10: in eight cases in GaN, AlN and diamond (four from one experiment) r²SCAN puts the solute on the observed side of the core, as its size alone would, and in GaN it picks the dislocation that gathers more Al, but not the one that gathers more Mg. Binding energies in other hosts, and the charge levels, are unchecked. In 15 repeats, a cell with 1.8 times the atoms changed r²SCAN's binding by 0.025 eV (3%) on average, and by up to 0.08 eV (20%) for a charged dopant in GaAs. In 5, a longer line changed it by 0.016 eV (1%) on average. In 29 random cases, two searches from different seeds, one twice as wide and neither with exchanges of atoms, gave main values within 0.05 eV in 25. For a vacancy and an interstitial in SiC they differed by 0.6 and 0.7 eV (19 and 66%). In 6 cases the energy at some charge differed by over 0.1 eV, so the other charges and the levels are less sure. On 67 bindings in 14 semiconductors, r²SCAN in VASP differed by 0.024 eV (2%) on average, and at most by 0.18 eV (43%), for Cu in InP. That leaves out five in which VASP ended in another spin state, and those in which it gave no value. In 58 tests of r²SCAN, PBEsol and RPBE on small cells, these settings gave forces within 0.5% of those at 600 eV with the default cores.", "charge": {"at_the_core": 0, "in_the_perfect_crystal": 0}, "binding_energy_eV": {"r²SCAN": 2.25, "HSE06": 2.28, "dielectric-dependent r²SCAN hybrid": 2.3}, "agreement": "All find attraction. They span 0.05 eV, or 2% of their mean size.", "by_charge": {"+3": {"r²SCAN at the core": "leaves holes in a band", "r²SCAN in the perfect crystal": "not calculated"}, "+1": {"r²SCAN at the core": "3 Si at 1.76–1.77 Å, 0.0 μB", "r²SCAN in the perfect crystal": "3 Si at 1.69–1.78 Å, 0.0 μB", "binding_eV": {"r²SCAN": 2.0, "HSE06": 1.9}}, "0": {"r²SCAN at the core": "3 Si at 1.76–1.78 Å, 1.0 μB", "r²SCAN in the perfect crystal": "3 Si at 1.72–1.77 Å, 1.0 μB", "binding_eV": {"r²SCAN": 2.25, "HSE06": 2.28}}, "−1": {"r²SCAN at the core": "3 Si at 1.75–1.78 Å, 0.0 μB", "r²SCAN in the perfect crystal": "2 Si at 1.64 Å, 0.0 μB", "binding_eV": {"r²SCAN": 2.39, "HSE06": 2.47}}, "−3": {"r²SCAN at the core": "not calculated", "r²SCAN in the perfect crystal": "leaves electrons in a band"}}, "charge_levels": {"about": "Transitions between the charges that count, in eV above the perfect crystal's valence edge, so with no shallow, hydrogen-like ones. HSE06 has only the charges that r²SCAN makes stable in or near its gap, at the core or in the crystal. The core's are given only within the window in which the clean core stays neutral, as judged by the clean array's bands and by opening a bond to trap two carriers.", "r²SCAN": {"crystal's_gap": 0.77, "in_the_perfect_crystal": {"+1/0": 0.24, "0/−1": 0.57}, "window": [0.08, 0.59], "at_the_core": {"0/−1": 0.43}, "binding_eV_with_the_Fermi_level_at_the_window's_ends": [2.09, 2.39]}, "HSE06": {"crystal's_gap": 1.15, "in_the_perfect_crystal": {"+1/0": 0.52, "0/−1": 0.87}, "window": [0.1, 0.98], "at_the_core": {"+1/0": 0.14, "0/−1": 0.68}, "binding_eV_with_the_Fermi_level_at_the_window's_ends": [1.9, 2.47]}}, "by_place": {"about": "r²SCAN's binding at each unlike place that it relaxed, with the charge −1 there and in the perfect crystal.", "columns": ["x from the core's middle (Å)", "y", "the clean site's volume (% over the crystal's)", "nearest atoms", "binding (eV)"], "rows": [[0.6, -0.2, -0.4, "3 Si at 1.75–1.78 Å", 2.39], [-0.4, -0.1, -0.4, "3 Si at 1.75–1.78 Å", 2.31], [0.6, -0.2, -0.1, "3 Si at 1.76–1.78 Å", 2.22], [-2.5, -0.3, 0.5, "3 Si at 1.75–1.80 Å", 1.79]]}, "structures_in_r²SCAN": {"about": "Of the main states. Atoms are given in Å from the guest, with z along the line, and at the core y normal to {111}. The crystal's nearest neighbours are 2.36 Å apart. An interstitial's clean site is the six nearest atoms of the clean cell. A Löwdin charge depends on its basis, and suits only a comparison of the two places.", "clean_core": {"period_ang": 3.85, "in_7.70_ang_of_line": {"rings_of_3_4_5_or_7_atoms": {"5": 2, "7": 6}, "atoms_without_their_four_usual_neighbours": {}}, "shortest_and_longest_bonds_ang": {"Si–Si": [2.31, 2.45]}, "least_and_greatest_bond_angle_deg": [97, 134]}, "at_the_core": {"ang_from_the_core's_middle": 0.6, "side": "level with its middle", "clean_site's_Voronoi_volume_percent_over_the_crystal's": -0.4, "electron's_potential_energy_at_the_clean_site_over_the_far_atoms'_eV": -0.07, "nearest_atoms": "3 Si at 1.76–1.78 Å", "host_atoms_that_moved_over_0.3_bonds": 1, "Lowdin_charge_e": -0.92, "moment_added_to_the_cell_muB": 1.0, "atoms": ["N 0.00 0.00 0.00", "Si 1.27 0.56 1.08", "Si 0.41 -0.50 -1.64", "Si -1.68 -0.34 0.46", "Si -2.80 0.56 -1.37", "Si 1.09 -2.71 -1.30", "Si 0.58 -0.36 3.19", "Si 1.26 2.92 0.79", "Si -2.02 -2.66 0.63", "Si -1.56 -0.44 -3.10", "Si 1.85 0.65 -3.02", "Si -2.69 0.57 2.39", "Si 3.69 -0.20 0.82", "Si 0.05 3.60 -1.18", "Si -2.30 2.89 -1.26", "Si 1.08 -2.62 2.70", "Si -1.04 -3.57 -1.28", "Si 2.13 -3.34 0.71"]}, "in_the_perfect_crystal": {"nearest_atoms": "3 Si at 1.72–1.77 Å", "host_atoms_that_moved_over_0.3_bonds": 1, "Lowdin_charge_e": -0.94, "moment_added_to_the_cell_muB": 1.0, "guest's_Hirshfeld_moment_muB": 0.04, "relaxation_volume_from_the_cell's_pressure_ang3": 4.6, "atoms": ["N 0.00 0.00 0.00", "Si -0.79 -0.72 -1.36", "Si 0.70 -1.07 1.21", "Si -0.25 1.71 -0.41", "Si -0.44 -0.56 3.18", "Si 2.98 -0.56 1.23", "Si 1.88 2.60 -0.68", "Si -1.55 2.59 1.30", "Si 0.71 -1.53 -2.88", "Si -2.86 -1.52 -0.82", "Si -1.44 2.31 -2.47", "Si 2.98 1.79 1.24", "Si -0.43 1.79 3.21", "Si 0.62 -3.53 1.07", "Si 2.88 -0.61 -2.65", "Si -3.76 -0.61 1.17"]}}, "run_times": ["r²SCAN relaxation of the host alone in the dipole's cell, with a search for lower electronic states, in our DFT code (576 atoms): 340 s on 32 vCPUs (AMD EPYC).", "a search of a defect's sites and shapes, with the learned potential PET-MAD, 2 runs (576 atoms): 247 to 499 s each on 16 vCPUs (AMD EPYC, Intel Xeon).", "r²SCAN relaxation of the defect in the dipole's cell, with a search for lower electronic states, in our DFT code, 10 runs (577 atoms): 485 to 2,826 s each on 32 vCPUs (AMD EPYC).", "relaxations with a learned potential, and not DFT, 16 runs (577 atoms): 8 to 24 s each on one shared H100.", "r²SCAN relaxation of the host after the guest has left, in the dipole's cell, with a search for lower electronic states, in our DFT code, 3 runs (576 atoms): 404 to 605 s each on 32 vCPUs (AMD EPYC, Intel Xeon).", "HSE06 single point of the defect in the dipole's cell, with a search for lower electronic states, in our DFT code, 3 runs (577 atoms): 44 to 56 s each on one H200.", "HSE06 single point of the host alone in the dipole's cell, with a search for lower electronic states, in our DFT code (576 atoms): 47 s on one H200.", "r²SCAN relaxation of carriers that the clean core traps, in the dipole's cell, with a search for lower electronic states, in our DFT code, 2 runs (576 atoms): 328 to 1,663 s each on 32 vCPUs (AMD EPYC).", "dielectric-dependent r²SCAN hybrid single point of the defect in the dipole's cell, with a search for lower electronic states, in our DFT code (577 atoms): 64 s on one H200.", "dielectric-dependent r²SCAN hybrid single point of the host alone in the dipole's cell, with a search for lower electronic states, in our DFT code (576 atoms): 59 s on one H200.", "r²SCAN relaxation of the host alone in the perfect supercell, with a search for lower electronic states, in our DFT code (576 atoms): 321 s on 32 vCPUs (AMD EPYC).", "r²SCAN relaxation of the defect in the perfect supercell, with a search for lower electronic states, in our DFT code, 8 runs (577 atoms): 359 to 2,546 s each on 32 vCPUs (AMD EPYC).", "HSE06 single point of the defect in the perfect supercell, with a search for lower electronic states, in our DFT code (577 atoms): 42 s on one H200.", "HSE06 single point of the host alone in the perfect supercell, with a search for lower electronic states, in our DFT code (576 atoms): 47 s on one H100.", "HSE06 single point of the defect in the perfect supercell, with a search for lower electronic states, in our DFT code, 2 runs (577 atoms): 51 to 52 s each on one H100.", "dielectric-dependent r²SCAN hybrid single point of the defect in the perfect supercell, with a search for lower electronic states, in our DFT code (577 atoms): 63 s on one H200.", "dielectric-dependent r²SCAN hybrid single point of the host alone in the perfect supercell, with a search for lower electronic states, in our DFT code (576 atoms): 56 s on one H200."]}